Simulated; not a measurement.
{"formula": "MnCo2Zn", "space_group": "P4/mmm", "property": "optical response and colour of a metal", "method": {"name": "r²SCAN", "program": "dft", "known_error": "In our tests on 21 metals, its reflectance near 633 nm missed the measured one by 4 percentage points in the median, but by 19 to 28 in copper, TiN and AuAl₂, and in an earlier test by 38 in VN."}, "notes": ["The spectrum is that of independent particles, without local fields or spin–orbit coupling. The free electrons' damping isn't calculated, but taken as 0.1 eV. The transitions between bands are smeared by 0.1 eV, and their lifetimes, which would smooth peaks and dips, are left out.", "A reflectance is a flat surface's at normal incidence, and the colour is that of its mirror reflection in daylight. They and ε are means over polarisations. The film is free-standing and has that mean ε, and the sunlight is AM1.5G. The sphere is far smaller than the wavelength, and a value for a range is a mean over photon energy. The dip is the lowest clear local minimum from 390 to 750 nm, and its place is only rough.", "These are the figures of the magnetic order that is given, and can change much with that order. The plasma energy and colour can be far off if the moments are false.", "The lowest plasmon is taken as the first energy at which ε₁ rises through zero with an ε₂ under 2, or under 5 if that zero is sharp. The strongest peak of energy loss can lie far higher. Over 8 eV ε₁ often grazes zero, so the plasmon can be many eV wide, and another zero could have counted. Its energy hasn't been tested against measurement.", "The remaining notes are on the crystal's structure and ground state.", "r²SCAN puts the magnetic metals Cr, Fe and Co too low in energy beside many of their compounds, so one that has been made can seem unstable, most of all where that element is among its competing phases.", "r²SCAN can give a metal moments that are too large, or that the real one lacks, and can choose the wrong order."], "caution": "The crystal's structure or ground state is in some doubt; see the notes after the results.", "values": {"unscreened_plasma_energy_of_free_electrons_eV": 3.4, "least_unscreened_plasma_energy_over_polarisations_eV": 1.87, "polarisation_of_plasmon_and_onset": "across c", "lowest_plasmon_eV": 14.0, "interband_onset_eV": null, "reflectance_percent": {"450 nm": 54, "550 nm": 54, "633 nm": 52, "650 nm": 52}, "permittivity_at_633_nm": {"ε1": 2.2, "ε2": 24}, "dip_in_reflectance": {"wavelength_nm": 720, "reflectance_percent": 51}, "interband_ε2": {"0.5 eV": 78, "0.75 eV": 44, "1 eV": 30, "1.25 eV": 24, "1.5 eV": 22, "2 eV": 21, "3 eV": 21, "5 eV": 7.3}, "colour_CIELAB": {"L*": 78, "a*": -1, "b*": 0, "C*": 1}, "sunlight_absorbed_by_an_opaque_piece_percent": 43, "daylight_through_a_10_nm_film_percent": 20, "width_of_hyperbolic_range_eV": 0.0, "absorption_of_a_small_sphere_in_water_um2_per_um3": {"400 to 700 nm": 11, "700 to 1350 nm": 5.6}, "mean_interband_ε2_from_800_to_2500_nm": 36}, "structure": {"cell": {"a": 2.87, "c": 5.625}, "sites": [["Mn", "1a", 0, 0, 0], ["Co", "2h", 0.5, 0.5, 0.2437], ["Zn", "1b", 0, 0, 0.5]], "relaxed_in": "r²SCAN", "starting_structure": "a calculated one from the Alexandria database"}, "ground_state": {"method": "r²SCAN", "program": "dft", "energy_above_hull_meV_per_atom": 138, "magnetic_order": "antiferromagnetic", "kind_of_order_is_decided_in_this_method": false}, "notes_on_the_results": {"notes": ["The free electrons' plasma energy is 3.40 eV (3.9 across c and 1.9 along c). The plasmon is given for light polarised across c, where the crystal conducts best. That polarisation's ε₁ first rises through zero at 1.59 eV, but with an ε₂ of 18 that is too damped to count as a plasmon. The lowest zero that is sharp, or has little loss, is the plasmon at 14.00 eV.", "For light polarised across c, the ε₂ of the transitions between bands is already over 1 at 0.3 eV, the lowest energy that is looked at, so no onset is given. A clear window, in which it stays under 1 just above the plasmon, is looked for only where the plasmon lies under 5 eV.", "At 633 nm, by axis, ε is 7.6 + 15i across c and −8.4 + 40i along c. Depending on the polarisation, it reflects 44% across c and 68% along c, a contrast of 24 points.", "The absorption of a small sphere of it in water has no strong, clear peak between 0.5 and 5 eV, but rises to 72 μm² per μm³ by 5 eV. The sphere's plasmon needs ε₁ near −3.5 and a small ε₂.", "From 0.91 eV to 1.59 eV, ε₁ is negative for one polarisation and positive for another, and that is the widest of several such stretches. But to count as hyperbolic it has to be larger in size than ε₂ in both, and no such range is 0.05 eV wide. Within that stretch it comes nearest at 1.15 eV, where ε is −7.4 + 25i across c and 7.9 + 27i along c.", "The remaining notes are on the crystal's structure and ground state.", "The magnetic order is undecided, since the lowest states are too close to rank with confidence."]}, "run_times": {"this_property": ["r²SCAN single point with independent-particle optics (8 atoms, 2,304 k-points, 124 bands, k·p interpolation between the k-points, spin-polarised): 1.7 min on 16 vCPUs (AMD EPYC)."]}}